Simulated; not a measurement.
{"formula": "Sr6TiO8", "space_group": "Fm-3m", "property": "Seebeck coefficient against doping and temperature", "of": {"carriers": "holes"}, "method": {"name": "Boltzmann equation at a constant relaxation time, on HSE06's bands with spin–orbit coupling", "program": "The DFT code and BoltzTraP2 26.3.1", "known_error": "In our only tests with gaps over 1 eV in r²SCAN, on three oxides and TiCoSb, whose gaps reach 2.2 eV, it fell short of all 14 measured coefficients, typically by a third. Our tests had bands that were fitted to HSE06's levels at fewer k-points."}, "notes": ["Each mass is that of one parabolic band with as many holes and the same conductivity or Seebeck coefficient.", "While one sign of carrier conducts, the coefficient depends on how the relaxation time changes with energy, and not on its length. The second set of values has scattering in proportion to the density of states, which in doped crystals missed measurements by more, nearly always falling short, and sometimes had the wrong sign.", "Doping only moves the Fermi level in the static crystal's bands, which is crude at 10²¹ per cm³. Phonon drag and polarons are left out, and whether the crystal can be so doped or so heated isn't calculated.", "The remaining notes are on the crystal's structure and ground state.", "In a wide-gap oxide of Ti, V, Nb, Ta, Mo or W, the gap in r²SCAN is typically 0 to 15% below the measured edge of absorption, by our tests."], "caution": "Some of these results are doubtful; see the notes after them.", "values": {"net_doping_per_cm3": [1e+18, 1e+19, 1e+20, 1e+21], "seebeck_coefficient_microvolt_per_K": {"300 K": [750, 551, 354, 162], "600 K": [817, 618, 420, 223], "900 K": [855, 656, 458, 260]}, "seebeck_coefficient_with_scattering_by_density_of_states_microvolt_per_K": {"300 K": [711, 512, 315, 123], "600 K": [780, 582, 384, 187], "900 K": [826, 628, 430, 233]}, "conductivity_over_relaxation_time_1e18_per_ohm_m_s": {"300 K": [0.016, 0.16, 1.6, 15], "600 K": [0.011, 0.11, 1.1, 11], "900 K": [0.0083, 0.083, 0.82, 7.8]}, "fermi_level_below_the_valence_band_top_eV": {"300 K": [-0.17, -0.11, -0.05, 0.03], "600 K": [-0.39, -0.27, -0.15, -0.03], "900 K": [-0.64, -0.46, -0.28, -0.09]}, "conductivity_mass_in_electron_masses": {"300 K": [1.7, 1.7, 1.7, 1.9], "600 K": [2.5, 2.5, 2.5, 2.7], "900 K": [3.4, 3.4, 3.4, 3.6]}, "seebeck_mass_in_electron_masses": {"300 K": [7.3, 7.3, 7.2, 6.8], "600 K": [6.1, 6.1, 6.1, 5.9], "900 K": [5.5, 5.5, 5.5, 5.3]}, "highest_power_factor_over_relaxation_time_1e10_W_per_m_K2_s": {"300 K": 40, "600 K": 53, "900 K": 53}, "doping_at_that_power_factor_per_cm3": {"300 K": 9e+20, "600 K": 1e+21, "900 K": 1e+21}, "seebeck_coefficient_at_that_power_factor_microvolt_per_K": {"300 K": 171, "600 K": 223, "900 K": 260}, "gap_of_these_bands_eV": 4.74}, "structure": {"cell": {"a": 10.024}, "sites": [["Sr", "24d", 0, 0.25, 0.25], ["Ti", "4a", 0, 0, 0], ["O", "8c", 0.25, 0.25, 0.25], ["O", "24e", 0.203, 0, 0]], "relaxed_in": "r²SCAN", "starting_structure": "a guess, made by putting other elements into a structure that a learned potential had relaxed, and scaling its cell"}, "ground_state": {"method": "r²SCAN", "program": "dft", "energy_above_hull_meV_per_atom": 74, "magnetic_order": "none"}, "notes_on_the_results": {"notes": ["HSE06's levels were calculated at every k-point. A rough fit to them, from r²SCAN's bands, served only to choose the first of those k-points.", "The bands have a gap of 4.74 eV, against a gap of 3.73 eV in r²SCAN with spin–orbit coupling.", "Within 0.3 eV of their top, the valence bands have maxima at X (one valley), at X (3 valleys, 0.01 eV lower), at Γ (one valley, shared by 2 bands, 0.01 eV lower), at Γ (one valley, 0.05 eV lower) and further off at other points. Valleys with a barrier of under 15 meV between them count as one. Where two bands cross, the interpolation can make the crossing look like a valley.", "The sums count the calculated bands' states within 1.2 eV of the band edges, with BoltzTraP2's limit on the Fermi function's argument (fd._FD_XMAX) set to 60. For the second set, our script finds the mean squared velocity at each energy in bins of 0.005 meV, on up to eight randomly shifted k-meshes.", "BoltzTraP2 interpolated the bands from 57 k-points that symmetry leaves distinct, and misses further points near the edges by about 2 meV. As a check, the sums were repeated with those further points in the interpolation, with other random shifts. That changes the given tables of Seebeck coefficients and conductivities by 2% or less, with a coefficient's size taken as at least 86 μV/K and at most 500.", "The highest power factor is sought among the dopings of 10¹⁷ to 10²¹ per cm³ that give the coefficient the carriers' own sign, and leave the Fermi level within 0.5 eV of the gap. At 600 and 900 K it is still rising at one of those limits."]}, "run_times": {"this_property": ["r²SCAN+SOC single point with band energies, 5 runs (15 atoms, 4×4×4 k-mesh): from 7 s (bands at 3 k-points) to 25 s (bands at 58 k-points) on 16 vCPUs (AMD EPYC), summing to 65 s.", "Gaussian-process model of a hybrid's correction to the bands, 5 runs: 2 to 3 s each on 4 vCPUs (AMD EPYC), summing to 11 s.", "HSE06+SOC single point with band energies, 4 runs (15 atoms, 16 k-points, light settings): from 67 s (bands at 12 k-points) to 1.7 min (bands at 18 k-points) on 16 vCPUs (AMD EPYC), summing to 5.3 min.", "HSE06+SOC single point with band energies, 2 runs (15 atoms, 16 k-points, light settings): 4.8 min (bands at 6 k-points) and 11 min (bands at 93 k-points) on 16 vCPUs (Intel Xeon).", "BoltzTraP2, band interpolation and Boltzmann transport, 2 runs (15 atoms, 17 bands): 33 s (57 irreducible k-points) and 36 s (85 irreducible k-points) on 4 vCPUs (AMD EPYC).", "BoltzTraP2, band interpolation and search for valleys (15 atoms, 17 bands, 57 irreducible k-points): 3 s on 4 vCPUs (AMD EPYC).", "Together these used 6.0 vCPU-hours."]}}